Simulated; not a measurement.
{"step": "Al(Me-amd)* → Al* + Me-amd*", "abbreviations": {"Me-amd": "N,N'-dimethylacetamidinate, C4H9N2"}, "face": "Ru(0001)", "about": "Part of a network of reactions for the thermal atomic layer deposition of Ru on itself. The slab was cut from the crystal at rev-vdW-DF2's lattice (a = 2.711, c = 4.276 Å), and is 6.4 Å thick, with its lowest 50% of atoms held. In rev-vdW-DF2's tests of this slab with Cl, CO and an adatom, a finer k-mesh than the energies' moved an energy of adsorption by up to 0.01 eV (0.5%), a wider cell (where the site was the same) by 0.01 eV (0.6%), and more held layers by 0.07 eV (3.3%), where the percentages are of those energies' mean size.", "method": "Plane-wave PAW DFT in our DFT code. rev-vdW-DF2 made the structures and vibrations, from starts that learned potentials proposed, and r²SCAN+rVV10, optB88-vdW and RPBE are single points on those structures. optB88-vdW is close kin to rev-vdW-DF2, so their agreement shows little, and RPBE has no dispersion, so it binds large fragments too weakly. A star marks what is adsorbed. Each fragment is alone in its cell on a clean face, where a film that grows is crowded and rough. Energies are electronic, with no zero-point energy unless they say so. The slab is Ru64, with its lowest 32 atoms held, in a cell of 1.02 nm² by 25 Å, with a dipole correction. Its k-mesh is 2×2 shifted for structures and 3×3 shifted for energies, which are extrapolated from a Gaussian smearing of 0.2 eV. Each energy had a search for lower electronic states. rev-vdW-DF2's also tested for a magnet, and the other methods have spin only where it found one. Wavenumbers are with the slab held still, so by the reduced mass the stretch of a bond to one of its atoms is too low, by up to about half where that atom is much the lighter. Reactants and products are each at their lowest found, and apart, from runs that aren't among those timed here. Atoms count as bonded within 1.22 times the sum of their covalent radii plus 0.1 Å, and hollows of different stacking aren't told apart.", "search": "The learned potential PET-MAD began 32 scans, and refined the lowest, which it also tried at 24 other places. Another learned potential climbed from 32 copies of the lowest tops. DFT tried 3 of the lowest paths, and a lower one may exist. Moves between sites and conformers are taken to be faster than the step. One calculator jumped between all these structures, which is the likely cause of any warning on its trajectory's energy.", "known_errors": ["Against 15 barriers of small molecules on Ru, Rh, Ir and NiAl, derived from measurements (three are those of functionals that match molecular beams, one of them RPBE), the mean absolute error was 0.41 eV (46% of the mean size) in rev-vdW-DF2, 0.50 (55%) in r²SCAN+rVV10, 0.35 (39%) in optB88-vdW and 0.16 (18%) in RPBE. On average rev-vdW-DF2 put the 7 from the gas 0.56 eV (77%) too low, the 5 splittings on the surface 0.29 eV (31%) too low and the 3 recombinations 0.28 eV (22%) too high. In rev-vdW-DF2, 29 differences between them of over 0.2 eV (0.87 on average) were 58% off, and 86% had the right sign. So rev-vdW-DF2 missed our pass mark (0.2 eV and 25%, with differences under 50% off and 85% right in sign). RPBE met it. Trends between faces are barely tested. No measured case had a halogen, a precursor or a large ligand, or was on Mo or a silicide.", "In all 26 whole reactions that were checked against tabulated enthalpies (of metal halides, carbonyls and RuO₄), all four methods put the way from the gaseous precursor to the film too far uphill, by a mean 1.6 to 1.9 eV a molecule (47% to 57% of the mean size). Their spread doesn't show this error, and how it's shared among the steps is unknown.", "A random 162 steps were searched again on PET-MAD alone, about three times as hard and from another seed. In rev-vdW-DF2 its top was over 0.1 eV lower (about 14% of a typical barrier) in 24, and that much higher in 11. Only 10 of the lower ones were converged saddles that lead to the products, and those were at most 0.5 eV lower.", "As a test of the program alone, VASP made r²SCAN+rVV10 single points on the same structures for 1099 steps of smaller fragments without spin. Its barriers differed from our DFT code's by a mean 0.004 eV (0.6% of their mean size), and by at most 0.03."], "outcome": "The top is a saddle that was converged on DFT's forces, with a negative curvature along its mode. DFT relaxations from its two sides gave the structures before and after it. Those could stop at 0.05 eV/Å, so either may be a shelf and no true minimum.", "top_above_the_reactants_eV": {"rev-vdW-DF2": 0.65, "r²SCAN+rVV10": 0.77, "optB88-vdW": 0.61, "RPBE": 0.39, "range": "0.38 eV, 63% of their mean size (0.16 eV without RPBE)"}, "reaction_energy_eV": {"rev-vdW-DF2": 0.23, "r²SCAN+rVV10": 0.23, "optB88-vdW": 0.23, "RPBE": 0.04, "range": "0.19 eV, 104% of their mean size (0.00 eV without RPBE)", "signs": "agree"}, "rates": {"about": "By transition-state theory, at kT/h over the highest in free energy of the top and the two sides, with no tunnelling, diffusion or count of equivalent paths. Where two fragments meet, a constant is per site, and is to be multiplied by both coverages. The adsorbate's atoms vibrate harmonically on a rigid slab, with imaginary modes and those under 50 cm⁻¹ raised to that, which understates the entropy of what is loosely bound.", "°C": [200, 300, 400], "forward": {"rev-vdW-DF2_zero_point_change_to_the_top_eV": 0.0, "rev-vdW-DF2_prefactor_over_the_top_at_300_°C_per_s": "7.4e+13", "log10_rate_constant_per_s": {"rev-vdW-DF2": [6.9, 8.1, 9.0], "r²SCAN+rVV10": [5.6, 7.1, 8.2], "optB88-vdW": [7.3, 8.5, 9.4], "RPBE": [9.7, 10.5, 11.0], "range": [4.1, 3.4, 2.8], "range_without_RPBE": [1.7, 1.4, 1.2]}}, "backward": {"rev-vdW-DF2_zero_point_change_to_the_top_eV": 0.0, "rev-vdW-DF2_prefactor_over_the_top_at_300_°C_per_s": "2.2e+12", "log10_rate_constant_per_s": {"rev-vdW-DF2": [7.8, 8.6, 9.1], "r²SCAN+rVV10": [6.6, 7.6, 8.3], "optB88-vdW": [8.3, 9.0, 9.5], "RPBE": [8.6, 9.3, 9.7], "range": [2.0, 1.7, 1.4], "range_without_RPBE": [1.7, 1.4, 1.2]}}}, "in_rev-vdW-DF2": {"apart": {"Al(Me-amd)*": "Al to 3 Ru; N to 1 Ru (×2); C to 1 Ru", "Al*": "Al to 3 Ru", "Me-amd*": "N to 2 Ru; N to 1 Ru"}, "along_the_path": {"before": {"eV_against_the_top_on_the_structures_mesh": -0.27, "parting_Al1–N6_Å": 1.99, "bonded": "Al to 3 Ru; N to 1 Ru (×2)"}, "top": {"eV_against_the_top_on_the_structures_mesh": 0.0, "parting_Al1–N6_Å": 2.67, "bonded": "Al to 3 Ru; N to 1 Ru (×2)"}, "after": {"eV_against_the_top_on_the_structures_mesh": -0.16, "parting_Al1–N6_Å": 3.5, "bonded": "Al to 3 Ru; N to 1 Ru (×2)"}}, "at_the_top": {"bonds_to_the_slab_Å": {"Al1–Ru(s)": [2.43, 2.43, 2.89], "N6–Ru(s)": [2.12], "N12–Ru(s)": [2.09]}, "own_bonds_Å": {"C2–N6": 1.47, "N6–C7": 1.36, "C7–C8": 1.51, "C7–N12": 1.33, "N12–C13": 1.47}, "bader_charge_e": 0.57, "bader_charges_e": {"Al1": 1.03, "C2": 0.31, "N6": -1.13, "C7": 0.99, "C8": 0.01, "N12": -1.09, "C13": 0.32}, "work_function_eV": {"clean": 5.3, "with_it": 3.82}, "d_band_centre_of_the_bonded_atoms_when_clean_eV": -1.46, "largest_move_of_a_slab_atom_Å": 0.1, "wavenumbers_cm-1": "137i 56 76 98 111 129 191 203 215 238 246 254 286 298 374 443 518 532 613 804 952 998 1015 1066 1075 1090 1119 1121 1334 1352 1364 1391 1403 1415 1418 1424 1436 1458 1478 2874 2877 2928 2929 2944 2961 2968 3016 3075", "structure_Å": "Al1 0.00 0.00 1.94; C2 2.09 2.39 2.93; H3 1.77 2.19 3.97; H4 2.95 3.08 2.94; H5 1.26 2.91 2.43; N6 2.39 1.16 2.19; C7 3.16 0.23 2.80; C8 3.57 0.45 4.24; H9 2.74 0.27 4.93; H10 3.90 1.49 4.38; H11 4.40 -0.20 4.53; N12 3.55 -0.86 2.15; C13 4.17 -1.94 2.92; H14 3.65 -2.13 3.87; H15 5.24 -1.75 3.11; H16 4.10 -2.87 2.33; Ru(s) 0.88 -1.16 -0.01; Ru(s) -0.53 1.38 0.00; Ru(s) -1.87 -1.08 0.03; Ru(s) 2.22 1.27 0.08; Ru(s) 3.57 -1.05 0.06"}}, "run_times": ["a search for a fragment's poses with the learned potential PET-MAD (80 atoms): 958 s on 16 vCPUs (Intel Xeon).", "a search for a step's saddles with the learned potential PET-MAD (80 atoms): 1,051 s on 16 vCPUs (AMD EPYC).", "rev-vdW-DF2 search for a saddle and its ends in our DFT code, with the learned potential PET-MAD choosing the steps (80 atoms): 799 s on 16 vCPUs (AMD EPYC).", "rev-vdW-DF2 relaxation of a slab in our DFT code (64 atoms): 29 s on 16 vCPUs (AMD EPYC).", "rev-vdW-DF2 single point on a slab in our DFT code, with a search for lower electronic states, 3 runs (64 to 80 atoms): 18 to 496 s each on 16 vCPUs (AMD EPYC).", "r²SCAN+rVV10 single point on a slab in our DFT code, with a search for lower electronic states, 2 runs (64 to 80 atoms): 115 to 181 s each on 16 vCPUs (AMD EPYC).", "optB88-vdW single point on a slab in our DFT code, with a search for lower electronic states, 2 runs (64 to 80 atoms): 35 to 95 s each on 16 vCPUs (AMD EPYC).", "RPBE single point on a slab in our DFT code, with a search for lower electronic states, 2 runs (64 to 80 atoms): 31 to 47 s each on 16 vCPUs (AMD EPYC).", "searches for saddles and their ends with a learned potential, and not DFT (80 atoms): 17 s on one shared H100.", "rev-vdW-DF2 force constants of an adsorbate by finite differences in our DFT code, 3 runs (80 atoms): 425 to 782 s each on 16 vCPUs (AMD EPYC, Intel Xeon)."]}